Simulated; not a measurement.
{"formula": "YTiNi", "space_group": "P4/nmm", "property": "electron–phonon coupling and superconductivity", "method": {"name": "Harmonic phonons and their coupling to the electrons by linear response in r²SCAN, without spin–orbit coupling, and then the isotropic Eliashberg equations, with an assumed μ* of 0.13, the conventional value (arXiv:cond-mat/9604124), which we take at the phonons' root mean square energy", "program": "dft", "known_error": "In our tests on 39 superconductors it gave 0.3 to 5.5 times the measured transition temperature, and typically 1.3 times, on 20 its λ was typically 1.5 times the value inferred from experiment, and a few metals that hardly superconduct, or don't, got transitions of up to 12 K."}, "notes": ["The mesh of phonons stands for a supercell 12 Å wide. The electrons' smearing of 0.4 eV, with which the phonons were calculated, can hide a weak charge-density wave. For the sums over the Fermi surface, the phonons and their coupling were interpolated onto a much denser mesh.", "With an eighth of the points on the mesh for the Fermi surface, λ comes out within 1%, and the transition within 0.1 K. The full mesh's density of states is within 3% of the converged one. The phonons' own mesh wasn't refined. At q = (0.5, 0, 0), q = (0.5, 0, 0.5), q = (0.5, 0.5, 0) and q = (0.5, 0.5, 0.5) in the reciprocal axes of the cell that is given, where a distortion would double the primitive cell, the phonons are merely interpolated, so an instability there could be missed.", "Spin fluctuations are left out, and if they are strong here they would lower the transition, or remove it.", "In our test, V and two compounds of Ni got three to five times their measured transitions, and other crystals that are rich in V, Cr or Ni may too.", "Our own script gets the gap at 0 K, which is Δ and not 2Δ, from the isotropic transition by Mitrović's fit, the coherence length from that gap, and the penetration depth from λ and the plasma energy, as means over directions for a crystal without defects."], "values": {"electron_phonon_coupling_lambda": 0.49, "lambda_by_the_element_that_moves": {"Y": 0.2, "Ti": 0.13, "Ni": 0.15}, "three_lowest_branches_share_of_lambda_percent": 36, "most_strongly_coupled_share_of_the_zone_that_gives_half_of_lambda_percent": 44, "superconducting_temperature_K": 0.98, "superconducting_temperature_at_other_mu_star_K": {"0.10": 1.7, "0.16": 0.48}, "superconducting_temperature_anisotropic_K": 1.1, "superconducting_temperature_by_mcmillans_formula_K": 1.1, "superconducting_temperature_by_allen_and_dynes_formula_K": 1.2, "superconducting_gap_meV": 0.15, "gap_spread_percent": 54, "london_penetration_depth_nm": 72, "coherence_length_nm": 270, "sommerfeld_coefficient_with_phonon_enhancement_mJ_per_K2_per_mol_of_formula_units": 11, "states_of_both_spins_at_fermi_level_per_eV_per_atom": 1.03, "plasma_energy_eV": 3.3, "root_mean_square_fermi_speed_1e6_m_per_s": 0.28, "coupling_weighted_logarithmic_mean_phonon_energy_meV": 15, "coupling_weighted_root_mean_square_phonon_energy_meV": 19, "lambda_times_mean_square_phonon_energy_meV2": 170, "phonon_energy_below_which_half_of_lambda_lies_meV": 16, "highest_phonon_energy_meV": 35}, "structure": {"origin_choice": 2, "cell": {"a": 4.316, "c": 6.237}, "sites": [["Y", "2c", 0.25, 0.25, 0.3726], ["Ti", "2a", 0.75, 0.25, 0], ["Ni", "2c", 0.25, 0.25, 0.8146]], "relaxed_in": "r²SCAN", "starting_structure": "a calculated one from the Alexandria database"}, "ground_state": {"method": "r²SCAN", "program": "dft", "energy_above_hull_meV_per_atom": 0, "magnetic_order": "none"}, "notes_on_the_results": {"notes": ["The anisotropic transition temperature is from equations that let the gap vary over the Fermi surface, and follow the density of states away from the Fermi level. At a quarter of that temperature, the middle 90% of the states at the Fermi level have gaps of 0.12 to 0.21 meV, a spread of 54% of their mean."]}, "run_times": {"this_property": ["r²SCAN single point, 2 runs (6 atoms): 6 s (72 k-points) and 27 s (720 k-points) on 4 vCPUs (Intel Xeon).", "r²SCAN relaxation (6 atoms, 360 k-points, 3 steps): 12 s on 4 vCPUs (Intel Xeon).", "r²SCAN DFPT electron–phonon coupling with its ground state, Boltzmann resistivity and Eliashberg equations (6 atoms, 486 k-points, 18-point q-mesh, 9,216-point fine k- and q-mesh): 5.9 min on 60 vCPUs (Intel Xeon).", "Together these used 5.9 vCPU-hours."]}}